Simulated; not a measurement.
{"title": "Diffusion of Os through IrSi, by Ir vacancies", "series": ["Guests in IrSi, on the Ir site", "Os in silicides, on a metal's site"], "method": "Plane-wave PAW DFT in our DFT code, in a neutral periodic cell of the ideal crystal, of fixed size, at 0 K, with no zero-point energy or spin–orbit coupling. The learned potential PET-OMat-S 1.0 proposed starting structures, and gives none of the values. r²SCAN relaxed them with quicker settings: a 2×2×2 k-mesh, a smearing of 0.2 eV, coarser grids, larger cores for a host's late metals, and plane waves that fade out around 390 eV. r²SCAN's energies are single points at those structures, on a 6×6×5 mesh (interpolated from a coarser one) with that cutoff at 570 eV and a search for lower electronic and magnetic states, and are extrapolated from a smearing of 0.1 eV to none. PBEsol, RPBE and optB86b-vdW gave single points on the coarse mesh, with spin only where r²SCAN has moments and with those structures stretched to each one's own lattice, and take r²SCAN's correction for the mesh.", "search": "The potential found 17 forms and tried 69 paths between them. r²SCAN then made 17 relaxations, screened the saddles that could matter by single points, and made 17 climbing-image elastic bands, from bent starts. No saddle's vibrations were calculated. The search allows one vacancy, within 5.1 Å of the guest, and at most one host atom on a wrong site, so it leaves out clusters of vacancies. This is diffusion through the perfect lattice, while in a real film grain boundaries are often much faster.", "definitions": "The migration barrier is the highest saddle of the lowest path found on which the guest can travel without end, over the defect's lowest form. The pair has to travel as a whole, so the vacancy must also get round the guest, or leave it and come back. A binding energy is positive where the two attract. The activation energies are the highest saddle over the lone guest on its site, with and without the cost of making the vacancy, and hold at low temperature while few guests are paired. But where a vacancy costs less than the binding energy, most guests on these sites are paired in equilibrium, so the one with equilibrium vacancies counts from the pair, and equals the migration barrier. Clusters aren't allowed for. A guest that prefers another sort of site has to pay that difference too. A removed host atom goes to a reservoir at either of two limits. Each is where the host meets that pure element (face-centred cubic Ir; diamond-cubic Si) or, if that comes first, where the other element's vacancies cost nothing. Each method has its own limits, which are named as in r²SCAN. These are outer bounds, which ignore antisites, the host's other compounds and any that the guest would form. A relaxation volume is by how much the defect would swell the crystal at a fixed shape (which the bulk modulus also assumes), and directions are on the conventional cell's three axes.", "known_errors": "Against measurements, the main method's activation energies with equilibrium vacancies, taken at a pure element's chemical potential or midway between the two and not at these records' narrower limits, were 51% off on average (2.25 eV, and at worst 101% too high, for Mo in MoSi₂) for 10 cases in TiC, ZrC, NbC, NiAl, MoSi₂, TiSi₂, CoSi₂ and TiN, and 9 were too high. That misses our mark for the values. The other functionals erred alike. The cell's size and the search's limits explain a part. The rest, which wasn't tested, is probably that real samples are off stoichiometry, and diffuse by clusters of defects or along boundaries. So diffusion in a real film may be many decades faster. The barrier wasn't checked apart from the other terms. In tests, a final mesh 1.6 times as dense moved 9 barriers by 0.01 eV on average (0.4% of their size, and 0.03 eV at most), and 21 vacancies' formation energies by 0.03 eV on average (1.4% of their size, and 0.13 eV at most). Cells of twice the size moved 14 barriers by 0.09 eV on average (3.0% of their size, and 0.39 eV at most), and 12 vacancies' formation energies by 0.07 eV on average (2.3% of their size, and 0.29 eV at most). VASP in our DFT code's place moved 7 barriers by 0.01 eV on average (0.3% of their size, and 0.02 eV at most), and 4 vacancies' formation energies by 0.01 eV on average (0.3% of their size, and 0.02 eV at most). The search can miss a lower path or form. Of 53 routes that a test searched again, twice as hard and with other potentials, 4 ended with a saddle or a resting form over 0.1 eV lower, and 2 with one that much higher, by up to 23% of the barrier. Binding energies are less sure in proportion. The denser mesh moved 7 of them by 0.03 eV on average (9% of their size, and 0.06 eV at most), and the larger cells moved 10 by 0.04 eV (10%, and 0.14 eV at most).", "doubts": ["Some of these results are doubtful; see the notes after them."], "host": {"name": "IrSi", "structure": "MnP type", "space_group": "Pnma (62)", "r²SCAN lattice constants, Å": [5.54, 3.259, 6.265], "r²SCAN bulk modulus, GPa": 242, "supercell": "96 sites, at least 11.61 Å from their images", "formation energy, eV per atom": {"r²SCAN": -0.73, "PBEsol": -0.73, "RPBE": -0.66, "optB86b-vdW": -0.65}, "r²SCAN mean Bader charges, e": {"Ir": -1.32, "Si": 1.32}, "r²SCAN chemical potentials, in eV from the pure elements'": {"Ir-rich": {"Ir": 0.0, "Si": -1.46}, "Si-rich": {"Ir": -1.46, "Si": 0.0}}}, "values": {"migration barrier, eV": {"r²SCAN": 3.09, "PBEsol": 3.13, "RPBE": 2.76, "optB86b-vdW": 2.82}, "vacancy's formation energy, eV": {"against pure Ir": {"r²SCAN": 1.83, "PBEsol": 1.8, "RPBE": 1.65, "optB86b-vdW": 1.65}, "Ir-rich": {"r²SCAN": 1.83, "PBEsol": 1.8, "RPBE": 1.65, "optB86b-vdW": 1.65}, "Si-rich": {"r²SCAN": 0.37, "PBEsol": 0.34, "RPBE": 0.32, "optB86b-vdW": 0.36}}, "activation energy with equilibrium vacancies, eV": {"Ir-rich": {"r²SCAN": 4.84, "PBEsol": 4.85, "RPBE": 4.33, "optB86b-vdW": 4.41}, "Si-rich": {"r²SCAN": 3.38, "PBEsol": 3.4, "RPBE": 3.01, "optB86b-vdW": 3.11}}, "binding energy of the lowest pair, eV": {"r²SCAN": 0.08, "PBEsol": 0.07, "RPBE": 0.07, "optB86b-vdW": 0.07}, "activation energy at a fixed concentration of vacancies, eV": {"r²SCAN": 3.01, "PBEsol": 3.06, "RPBE": 2.69, "optB86b-vdW": 2.75}, "r²SCAN binding energy of a pair 4.31 Å apart, partly with the quicker settings, eV": 0.02, "the path's highest hop that moves the guest": {"in which": "the guest moves 2.15 Å", "its top over the lowest pair, eV": {"r²SCAN": 3.0, "PBEsol": 3.13, "RPBE": 2.76, "optB86b-vdW": 2.82}}, "directions": "That barrier is for travel along [0 1 0] or any equivalent. A vacancy that goes further than 5.1 Å from the guest wasn't tried, and might open more directions at that barrier.", "migration barrier in all three dimensions (an upper bound), eV": {"r²SCAN": 3.19, "PBEsol": 3.17, "RPBE": 2.86, "optB86b-vdW": 2.88}, "agreement": "r²SCAN, PBEsol, RPBE and optB86b-vdW put the migration barrier from 2.76 to 3.13 eV, a spread of 12% of r²SCAN's value."}, "rates": {"about": "Each is log₁₀ of a rate in s⁻¹, as ν exp(−E/kT) with that functional's energy. ν is 3 THz, the frequency in a sine-shaped well of the limiting hop's r²SCAN height, length and mass. That leaves out the entropy and the number of equivalent hops, which can add two or more decades, and an error of 0.1 eV is 0.75 decades at 400 °C.", "one pair's passages over the highest saddle": {"100 °C": {"r²SCAN": -29.2, "PBEsol": -29.8, "RPBE": -24.8, "optB86b-vdW": -25.6}, "400 °C": {"r²SCAN": -10.6, "PBEsol": -10.9, "RPBE": -8.2, "optB86b-vdW": -8.6}, "800 °C": {"r²SCAN": -2.0, "PBEsol": -2.2, "RPBE": -0.5, "optB86b-vdW": -0.8}}}, "the lowest form, in r²SCAN": {"form": "The guest is on a site of Ir, 0.14 Å from its centre. Empty site: Ir (2.7 Å from the guest).", "guest's nearest atoms' distances, Å": {"Si": [2.41, 2.41, 2.41, 2.48, 2.48, 2.49], "Ir": [2.95, 3.01, 3.01]}, "guest's Bader charge, e": -1.16, "guest's Bader volume, Å³": 19.9, "guest's moment, μB": 0.0, "relaxation volume, Å³": -4.3, "atoms around the guest (x y z from it, Å)": "Si 1.64 1.59 -0.77; Si 1.64 -1.59 -0.77; Si 0.98 0.00 2.21; Si -1.14 1.56 1.55; Si -1.14 -1.56 1.55; Si -1.88 0.00 -1.63; Ir -2.88 0.00 0.64; Ir -0.13 1.65 -2.52; Ir -0.13 -1.65 -2.52; Ir -0.12 -3.14 0.08; Ir -0.12 3.14 0.08"}, "the highest saddle, in r²SCAN": {"on a hop in which": "an atom of Ir moves 2.93 Å", "that atom's nearest atoms' distances, Å": {"Si": [2.28, 2.31, 2.48, 2.66], "Ir": [2.73]}, "guest's nearest atoms' distances, Å": {"Si": [2.31, 2.39, 2.42, 2.46, 2.55, 2.59], "Ir": [2.81, 2.9, 2.97, 2.97]}, "guest's Bader charge, e": -1.22, "guest's Bader volume, Å³": 18.8, "guest's moment, μB": 0.0, "relaxation volume, Å³": 1.5, "atoms around the guest (x y z from it, Å)": "Si -0.87 1.62 1.39; Si -1.07 -1.42 1.59; Si -1.81 0.14 -1.60; Si 1.74 -1.49 -0.88; Si 0.94 0.16 2.37; Si 1.72 1.76 -0.80; Ir 2.73 0.12 0.65; Ir -2.82 0.19 0.66; Ir -0.06 -1.50 -2.57; Ir -0.03 -2.97 0.07; Ir -0.06 1.66 -2.51; Ir -0.11 3.45 0.02"}, "path": {"about": "Energies here are r²SCAN's with the quicker settings, over form A, which is the lowest with the final ones. These hops can be repeated without end, and each round advances the guest by 3.26 Å along [0 1 0] on average.", "forms": {"A": {"energy, eV": 0.0, "form": "The guest is on a site of Ir, 0.14 Å from its centre. Empty site: Ir (2.7 Å from the guest)."}, "B": {"energy, eV": 0.03, "form": "The guest is on a site of Ir, 0.06 Å from its centre. Empty site: Ir (4.5 Å from the guest)."}, "C": {"energy, eV": 0.09, "form": "The guest is on a site of Ir, 0.06 Å from its centre. Empty site: Ir (2.8 Å from the guest)."}, "D": {"energy, eV": 0.06, "form": "The guest is on a site of Ir, 0.05 Å from its centre. Empty site: Ir (4.3 Å from the guest)."}, "E": {"energy, eV": 0.24, "form": "The guest is on a site of Ir, 0.1 Å from its centre. Empty site: Ir (3.3 Å from the guest)."}, "F": {"energy, eV": 2.63, "form": "The guest lies off the sites, 1.86 Å from the nearest. Empty sites: Ir (2.1 Å from the guest), Ir (2.1 Å from the guest)."}}, "hops": [{"from": "B", "to": "C", "in which": "an atom of Ir moves 2.93 Å", "top, eV": 3.11}, {"from": "C", "to": "B", "in which": "an atom of Ir moves 2.93 Å", "top, eV": 3.11}, {"from": "B", "to": "D", "in which": "an atom of Ir moves 2.93 Å", "top, eV": 3.12}, {"from": "D", "to": "E", "in which": "an atom of Ir moves 2.63 Å", "top, eV": 3.07}, {"from": "E", "to": "F", "in which": "the guest moves 2.15 Å", "top, eV": 3.05}, {"from": "F", "to": "E", "in which": "the guest moves 2.15 Å", "top, eV": 3.05}, {"from": "E", "to": "D", "in which": "an atom of Ir moves 2.63 Å", "top, eV": 3.07}, {"from": "D", "to": "B", "in which": "an atom of Ir moves 2.93 Å", "top, eV": 3.12}]}, "notes_on_the_results": {"doubts": ["A host atom's hop limits the path, and atoms can take wrong sites well under its top. Cycles with two host atoms on wrong sites weren't tried, so the barrier is an upper bound."]}, "run_times": ["r²SCAN relaxation of the perfect supercell, in our DFT code (96 atoms): 40 s on 16 vCPUs (AMD EPYC).", "r²SCAN single points at the full cutoff, on the fine mesh with a search for lower electronic states, and on the coarse mesh, in our DFT code, 13 runs (95 to 96 atoms): 28 to 44 s each on one H100.", "single points in PBEsol, RPBE, optB86b-vdW, in our DFT code, 4 runs (95 to 96 atoms): 10 to 44 s each on one H100.", "relaxations of a reference crystal or molecule in each functional, in our DFT code, 8 runs (1 to 8 atoms): 8 to 105 s each on 8 vCPUs (AMD EPYC).", "a search for forms and paths with the learned potential PET-OMat-S 1.0, which only proposes structures (95 atoms): 492 s on 8 vCPUs (Intel Xeon).", "a stretch of the search for the lowest path, which is many r²SCAN relaxations and elastic bands, in our DFT code (95 atoms): 317 s on one H100.", "a search for single sites' forms with the learned potential PET-OMat-S 1.0, which only proposes structures, 2 runs (95 to 96 atoms): 39 to 237 s each on 4 vCPUs (Intel Xeon).", "r²SCAN relaxations of one site, in our DFT code, 2 runs (95 to 96 atoms): 61 to 110 s each on 8 vCPUs (AMD EPYC, AMD EPYC 9755)."]}